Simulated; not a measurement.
{"formula": "Nb5Cr4Ru", "space_group": "P4/mmm", "property": "magnetic ordering temperature, exchange couplings and magnons", "method": {"name": "r²SCAN linear response, with a classical Monte Carlo", "program": "The DFT code and UppASD 6.0.2"}, "notes": ["The spins are turned slightly, with all the electrons free to relax, and the energy is mapped on E = −Σ J e·e over pairs of unit vectors, so a positive J favours parallel spins.", "The Curie–Weiss temperature is much rougher than an ordering temperature, and can have the wrong sign where couplings compete.", "A coupling's neighbours are the number of such pairs that an atom of its first site has, on average.", "An element's sites are numbered as they come in the structure.", "The remaining notes are on the crystal's structure and ground state.", "r²SCAN puts the magnetic metals Cr, Fe and Co too low in energy beside many of their compounds, so one that has been made can seem unstable, most of all where that element is among its competing phases.", "r²SCAN can give a metal moments that are too large, or that the real one lacks, and can choose the wrong order."], "caution": "Some of these results are doubtful; see the notes after them.", "values": {"curie_temperature_K": 373, "mean_field_temperature_K": 540, "curie_weiss_temperature_K": 474, "model_keeps_the_order": true, "magnon_bandwidth_meV": 587, "mean_spins_with_what_they_induce_μB": {"Cr1": 0.75, "Cr2": 0.68}, "chief_couplings": [{"pair": "Cr1–Cr1", "distance_Å": 3.1, "neighbours": 5, "J_meV": 16.8}, {"pair": "Cr1–Cr1", "distance_Å": 4.39, "neighbours": 8, "J_meV": 3.7}, {"pair": "Cr1–Cr1", "distance_Å": 5.37, "neighbours": 4, "J_meV": 3.2}, {"pair": "Cr2–Cr2", "distance_Å": 3.11, "neighbours": 4, "J_meV": 7.7}, {"pair": "Cr1–Cr2", "distance_Å": 3.12, "neighbours": 1, "J_meV": 8.8}, {"pair": "Cr1–Cr2", "distance_Å": 4.4, "neighbours": 4, "J_meV": 2.4}, {"pair": "Cr1–Cr2", "distance_Å": 5.39, "neighbours": 4, "J_meV": 2.7}, {"pair": "Cr1–Cr2", "distance_Å": 12.85, "neighbours": 4, "J_meV": 0.16}, {"pair": "Cr1–Cr2", "distance_Å": 12.85, "neighbours": 4, "J_meV": -0.1}]}, "structure": {"cell": {"a": 3.107, "c": 15.592}, "sites": [["Nb", "1a", 0, 0, 0], ["Nb", "2g", 0, 0, 0.1997], ["Nb", "2g", 0, 0, 0.3953], ["Cr", "2h", 0.5, 0.5, 0.0993], ["Cr", "2h", 0.5, 0.5, 0.2992], ["Ru", "1d", 0.5, 0.5, 0.5]], "relaxed_in": "r²SCAN", "starting_structure": "a guess, made by putting other elements into a known structure and scaling its cell"}, "ground_state": {"method": "r²SCAN", "program": "dft", "energy_above_hull_meV_per_atom": 142, "magnetic_order": "ferromagnetic", "kind_of_order_is_decided_in_this_method": false}, "notes_on_the_results": {"notes": ["In this calculation it is a metal. The moments on Nb1 (0.43 μB), Nb2 (0.38 μB) and Nb3 (0.17 μB) count as induced, and not as spins. Induced moments are by Hirshfeld's partitioning. The spins of Cr2 are given the atoms' own moments, by Hirshfeld's partitioning, since the DFT code's figure for the moment that turns with each is much smaller, or of the other sign. The magnons depend on that choice, and are rough.", "All of one atom's couplings add up to: Cr1 +158, Cr2 +79.5 meV. The model fades them out between 12 and 24 Å, and each sum is of the faded ones, though the chief couplings are given whole.", "In the model this order is stable against every small turn, so no spiral, canting or other order lies lower.", "Near its ordering temperature its more weakly coupled spins have lost most of their order, which loosens the ties among the rest. So that temperature is from a second Monte Carlo, on a larger sample that is shaped for the stiffness left there. It is only an estimate, and may be the temperature at which the order spreads across one of that sample's layers. Moments this small change their size as they turn, which the model leaves out, so the temperatures may be wrong by a factor of two or more.", "The magnons are from linear spin-wave theory without anisotropy, and the stiffness D of ħω = Dq² is 675 meV Å², the geometric mean of three principal values that run from 590 to 880. That is an exchange stiffness A of 3.8 pJ/m. The stiffness is for the crystal's own net moment, which is 0.75 times the sum of the model's spins. But the long waves depend too much on distant couplings for that to be given as a value. The higher magnons would be broadened by the electrons' spin flips. The model holds these small moments at a fixed size, so its magnons may be far off.", "The response is on a k-mesh of 648 points, with a smearing of 0.1 eV.", "A metal's distant couplings converge slowly. In our test on 142 metals of up to 16 atoms, by the force theorem, a k-mesh 1.5 times as fine, with the couplings faded out by 36 Å, changed the mean-field temperature by a median 1%. It changed those stiffnesses and magnon speeds that we would give as values by a median 3%, and one in ten by over 14%, and it reversed the order's stability against small turns in 9 of the metals.", "The remaining notes are on the crystal's structure and ground state.", "The magnetic order is undecided, since the lowest states are too close to rank with confidence."]}, "run_times": {"this_property": ["r²SCAN single point (10 atoms, 98 k-points, spin-polarised, light settings): 10 s on 4 vCPUs (AMD EPYC).", "r²SCAN single point with exchange couplings (10 atoms, 648 k-points, spin-polarised): 16 min on 8 vCPUs (Intel Xeon).", "UppASD, classical Heisenberg Monte Carlo temperature scan with the model's ground state and spin waves (4 spins and 3,102 couplings per cell, supercells of some thousands of spins): 6.1 min on 4 vCPUs (AMD EPYC).", "UppASD, classical Heisenberg Monte Carlo temperature scan on a larger sample (a supercell of some tens of thousands of spins): 10 min on 16 vCPUs (AMD EPYC).", "Together these used 5.3 vCPU-hours."]}}